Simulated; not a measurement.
{"formula": "TiWTc", "space_group": "Cmcm", "property": "orbital make-up of the electronic states", "method": {"name": "r²SCAN, with Löwdin's projections of the states", "program": "our DFT code", "known_error": "In our tests on 61 crystals, our DFT code and VASP agreed within 0.05 eV on a centre and 1 point on a share nine times in ten, but another choice of orbitals often changes a share by 10 to 60% of itself, and typically moves a centre by 0.1 eV, or by 0.3 for an early metal's d and 0.7 for a metal's p."}, "notes": ["Our DFT code projects the states on free atoms' orbitals, made orthogonal by Löwdin's method, and our own script averages over energy, so counts and shares are approximate.", "A shell's centre is the mean energy of the middle 80% of its filled states, over all its element's atoms, and its marks are the means around their 10% and 90% points. Its count includes its share of the bonds, so a formally empty shell has one too.", "Energies are from the Fermi level, and states are counted down to −12 eV, or −17 for Ti 3d and W 5d. A shell may have gaps between its marks, so its centre is a mean and needn't be a level. Weight in a distant band can pull a mark far out, and the centre too.", "Densities of states are of both spins, and are converged to about 5%, except beside narrow peaks and in dips. Those at the Fermi level are averaged over about 0.1 eV, so beside a steep edge they take in its tail.", "The rest of the states lies in shells that aren't named, such as most elements' outer s, or in no orbital, as between the atoms. Most metals' empty p shells aren't projected on, so their neighbours' counts and shares take in part of that weight.", "These states are calculated without spin–orbit coupling, which would split W 5d."], "structure": {"cell": {"a": 3.114, "b": 13.465, "c": 4.361}, "sites": [["Ti", "4c", 0, 0.0795, 0.25], ["W", "4c", 0, 0.7552, 0.25], ["Tc", "4c", 0, 0.4145, 0.25]], "relaxed_in": "r²SCAN", "starting_structure": "a calculated one from the Open Quantum Materials Database"}, "values": {"filled_shells": {"Ti 3d": {"electrons_per_atom": 2.8, "centre_eV": -1.98, "lower_mark_eV": -4.0, "upper_mark_eV": -0.6}, "W 5d": {"electrons_per_atom": 5.0, "centre_eV": -2.8, "lower_mark_eV": -4.7, "upper_mark_eV": -0.9}, "Tc 4d": {"electrons_per_atom": 6.2, "centre_eV": -2.36, "lower_mark_eV": -4.1, "upper_mark_eV": -0.9}}, "states_at_the_fermi_level_per_eV_per_atom": 0.41, "mean_states_per_eV_per_atom_in_ranges_from_the_fermi_level": {"−1.5 to 0 eV": 1.02, "−0.3 to 0 eV": 0.45, "0 to 0.3 eV": 0.36, "0 to 1.5 eV": 0.51}, "shares_at_the_fermi_level_percent": {"Ti 3d": 26, "W 5d": 25, "Tc 4d": 23, "the rest": 26}, "states_at_the_fermi_level_per_eV_per_atom_of_its_element": {"Ti 3d": 0.32, "W 5d": 0.31, "Tc 4d": 0.28}}, "ground_state": {"method": "r²SCAN", "program": "our DFT code", "energy_above_hull_meV_per_atom": 0, "magnetic_order": "none"}, "notes_on_the_results": {"notes": ["Within 1.5 eV of the Fermi level the density of states, per eV and atom and averaged over about 0.1 eV, is highest (1.77) at −1.15 eV. Within 1.5 eV of the Fermi level it is lowest (0.27) at +0.40 eV."]}, "run_times": {"this_property": ["Our DFT code, r²SCAN single point with density of states (6 atoms, 1,152 k-points, 7,260-point k-mesh for the density of states): 48 s on 16 vCPUs (Intel Xeon)."]}}